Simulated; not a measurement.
{"formula": "Li2Ti2CoRhSn2", "space_group": "P-4m2", "property": "spin–orbit splittings at the band edges", "method": {"name": "r²SCAN with spin–orbit coupling", "program": "dft", "known_error": "In our tests on 11 semiconductors with no atom heavier than tellurium, r²SCAN's split-off energies were typically 5% under the measured ones (in Carrier and Wei, arXiv:cond-mat/0403409), while its gaps are usually too narrow, and its spin splittings have had only one test against measurement (Sakano et al., arXiv:1205.3005)."}, "notes": ["The bands, and so the gap, were made self-consistent with spin–orbit coupling, with no atom moved.", "The remaining notes are on the crystal's structure and ground state.", "r²SCAN puts the magnetic metals Cr, Fe and Co too low in energy beside many of their compounds, so one that has been made can seem unstable, most of all where that element is among its competing phases.", "In an intermetallic compound, boride, carbide or silicide of a transition metal, the gap in r²SCAN can be too wide as well as too narrow."], "values": {"r²SCAN_gap_without_the_coupling_eV": 0.93, "r²SCAN_gap_with_the_coupling_eV": 0.93, "valence_top_at": "R", "conduction_bottom_at": "M", "valence_spin_splitting_meV": 0, "valence_spin_splitting_coefficient_α_eV_Å": "under 0.05", "conduction_spin_splitting_meV": 0, "conduction_spin_splitting_coefficient_α_eV_Å": "under 0.05"}, "structure": {"cell": {"a": 4.352, "c": 6.193}, "sites": [["Li", "1a", 0, 0, 0], ["Li", "1c", 0.5, 0.5, 0.5], ["Ti", "2g", 0, 0.5, 0.2435], ["Co", "1b", 0.5, 0.5, 0], ["Rh", "1d", 0, 0, 0.5], ["Sn", "2g", 0, 0.5, 0.7589]], "relaxed_in": "r²SCAN", "starting_structure": "a calculated one from the Open Quantum Materials Database"}, "ground_state": {"method": "r²SCAN", "program": "dft", "energy_above_hull_meV_per_atom": 17, "magnetic_order": "none"}, "notes_on_the_results": {"notes": ["Without the coupling, neither edge is a threefold level that lies clear of the other bands, so no split-off energy is given.", "Spins at the valence edge: the band's two branches lie within 1 meV of each other. Near R they have no splitting that is linear in k, or one with a coefficient under 0.05 eV Å. The fit gives about 0.038, which is too small to be resolved here.", "Spins at the conduction edge: the band's two branches lie within 1 meV of each other. Near M they have no splitting that is linear in k, or one with a coefficient under 0.05 eV Å. The fit gives about 0.042, which is too small to be resolved here."]}, "run_times": {"this_property": ["r²SCAN+SOC single point with band energies (8 atoms, 108 k-points, with a search for the band edges over many further k-points): 28 s on 16 vCPUs (Intel Xeon)."]}}